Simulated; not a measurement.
{"step": "Ru(C2H5)Cp(CO)2* → RuCp(CO)2* + C2H5*", "covered_by": "(Cp)*, 2 in the cell, or 1.3 a nm²", "abbreviations": {"Cp": "cyclopentadienyl, C5H5"}, "face": "Ru(0001)", "about": "Part of a network of reactions for the thermal atomic layer deposition of Ru on itself. The slab was cut from the crystal at rev-vdW-DF2's lattice (a = 2.711, c = 4.276 Å), and is 6.4 Å thick, with its lowest 50% of atoms held. In rev-vdW-DF2's tests of this slab with Cl, CO and an adatom, a finer k-mesh than the energies' moved an energy of adsorption by up to 0.01 eV (0.5%), a wider cell (where the site was the same) by 0.01 eV (0.6%), and more held layers by 0.07 eV (3.3%), where the percentages are of those energies' mean size.", "method": "Plane-wave PAW DFT in our DFT code. rev-vdW-DF2 made the structures and vibrations, from starts that learned potentials proposed, and r²SCAN+rVV10, optB88-vdW and RPBE are single points on those structures. optB88-vdW is close kin to rev-vdW-DF2, so their agreement shows little. RPBE has no dispersion, so it binds large fragments too weakly, to the slab and to each other. A star marks what is adsorbed. Energies are electronic, with no zero-point energy unless they say so. PET-MAD ran with D3 dispersion. The slab is Ru100, with its lowest 50 atoms held, in a cell of 1.59 nm² by 25 Å, with a dipole correction. Its k-mesh is 2×2 shifted for structures and 3×3 shifted for energies, which are extrapolated from a Gaussian smearing of 0.2 eV. Each energy had a search for lower electronic states. rev-vdW-DF2's also tested for a magnet, and the other methods have spin only where it found one. In a bond or a structure the slab's atoms are marked (s) and the layer's (l), and z is from the slab's highest atom under the layer alone. Atoms count as bonded within 1.22 times the sum of their covalent radii plus 0.1 Å, and hollows of different stacking aren't told apart. Wavenumbers are with the slab held still, so by the reduced mass the stretch of a bond to one of its atoms is too low, by up to about half where that atom is much the lighter. The layer is held still too, so the stretch of a heavy atom's bond to one of its light atoms can be several times too low. The layer's copies are spectators, and whatever the equation names is added to them. Every structure has that same count, which stay whole on the slab but are arranged anew, and its energy is taken against the layer alone, as its own search arranged it, which needn't be the lowest way. What is added can squeeze the spectators into the rest of a small cell, which can cost more than on a wide face at this coverage. Only a metal atom that is added, bare or in a complex, may bond to spectators, and not if one of its ligands is their like. Any other bond to one counts as another species, and so as another step. Whether such a layer would form, or last at a process's temperature, isn't tested here. Each reactant and product is at its lowest found, in a cell of its own with the whole layer. But Ru(C2H5)Cp(CO)2* was sought by landing the free molecule, so a lower form may lie behind a barrier. A path may pass through such a form, and the values still count from the given one.", "the_layer_alone_in_rev-vdW-DF2": {"copies_by_their_bonds": {"C to 1 Ru (×5)": 2}}, "search": "The learned potential PET-MAD began 18 scans and 40 guesses with the bonds half made, tried tops in 96 further arrangements of the spectators, and refined the lowest. DFT tried 3 of its lowest paths, and a lower one may exist. Moves between sites, of the spectators too, are taken to be faster than the step.", "known_errors": ["Against 15 barriers of small molecules on Ru, Rh, Ir and NiAl, derived from measurements (three are those of functionals that match molecular beams, one of them RPBE), the mean absolute error was 0.41 eV (46% of the mean size) in rev-vdW-DF2, 0.50 (55%) in r²SCAN+rVV10, 0.35 (39%) in optB88-vdW and 0.16 (18%) in RPBE. On average rev-vdW-DF2 put the 7 from the gas 0.56 eV (77%) too low, the 5 splittings on the surface 0.29 eV (31%) too low and the 3 recombinations 0.28 eV (22%) too high. In rev-vdW-DF2, 29 differences between them of over 0.2 eV (0.87 on average) were 58% off, and 86% had the right sign. So rev-vdW-DF2 missed our pass mark (0.2 eV and 25%, with differences under 50% off and 85% right in sign). RPBE met it. Trends between faces are barely tested. No measured case had a halogen, a precursor or a large ligand, or was on Mo or a silicide.", "In all 26 whole reactions that were checked against tabulated enthalpies (of metal halides, carbonyls and RuO₄), all four methods put the way from the gaseous precursor to the film too far uphill, by a mean 1.6 to 1.9 eV a molecule (47% to 57% of the mean size). Their spread doesn't show this error, and how it's shared among the steps is unknown.", "That check is of clean faces. Among spectators only two values were checked, water's binding among O on Ru and CO's barrier to burning among O on Rh (with 0.44 of a layer, against the measured 0.5), and the mean absolute error was 0.18 eV (20% of the mean size) in rev-vdW-DF2, 0.33 (37%) in r²SCAN+rVV10, 0.18 (21%) in optB88-vdW and 0.27 (30%) in RPBE. These are too few for a pass.", "A lower arrangement may exist. A fragment that is no step's reactant has seldom had such a start.", "Of 161 random states and tops on covered faces, a search twice as long from another seed found one lower by over 0.1 eV for 29 (18%), by 1.12 eV at most, and only a higher one for 25. It found one for 1 of the 2 that had none.", "In 14 random cases with no spin in the narrower cells, VASP's r²SCAN+rVV10 gave the saddles' heights over their two ends within 0.008 eV of this program's on average (1.0% of their mean size), and 0.04 eV at worst."], "outcome": "The top is a saddle that was converged on DFT's forces, with a negative curvature along its mode. DFT relaxations from its two sides gave the structures before and after it. Those could stop at 0.05 eV/Å, so either may be a shelf and no true minimum.", "top_above_the_reactants_eV": {"covered": {"rev-vdW-DF2": 0.43, "r²SCAN+rVV10": 0.4, "optB88-vdW": 0.5}, "clean": {"rev-vdW-DF2": 0.44, "r²SCAN+rVV10": 0.4, "optB88-vdW": 0.49}}, "top_above_the_free_molecule_eV": {"covered": {"rev-vdW-DF2": -2.31, "r²SCAN+rVV10": -2.83, "optB88-vdW": -2.2, "RPBE": 0.45, "range": "3.28 eV, 168% of their mean size (0.63 eV without RPBE)", "signs": "differ, but only by RPBE's"}, "clean": {"rev-vdW-DF2": -2.37, "r²SCAN+rVV10": -2.91, "optB88-vdW": -2.15, "RPBE": 0.31}}, "rise_of_the_top_from_the_clean_face_eV": {"rev-vdW-DF2": 0.06, "r²SCAN+rVV10": 0.08, "optB88-vdW": -0.04, "RPBE": 0.14, "range": "0.18 eV, of values near zero (0.12 eV without RPBE)", "signs": "differ"}, "entrance": "PET-MAD pressed the molecule through the layer onto the slab and lifted it off in several ways, and DFT relaxed only the highest point of the lowest one or two, with the height of its centre held and springs that keep its bonds from stretching far, which can raise it. A point whose layer then moved by over 0.8 Å is passed over, so the easiest way in may be lower. It lay 3.2 Å from the slab, and at -0.36 eV against the free molecule in rev-vdW-DF2. So no clear barrier over the gas was seen, but the potential may hide one further in. The layer moved by up to 0.4 Å in that relaxation, so a point further in may lie higher.", "rates": {"about": "By transition-state theory, at kT/h over the highest in free energy of the top and the two sides, with no tunnelling, diffusion or count of equivalent paths. Where two fragments meet, a constant is per site, and is to be multiplied by both coverages. The adsorbate's atoms vibrate harmonically on a rigid slab, with imaginary modes and those under 50 cm⁻¹ raised to that, which understates the entropy of what is loosely bound. They leave out the layer's own vibrations and the entropy of its arrangements. The products apart have no energy here, so no rise to them is counted.", "°C": [200, 300, 400], "forward": {"rev-vdW-DF2_zero_point_change_to_the_top_eV": -0.11, "rev-vdW-DF2_prefactor_over_the_top_at_300_°C_per_s": "2.8e+12", "log10_rate_constant_per_s": {"rev-vdW-DF2": [8.9, 9.6, 10.0], "r²SCAN+rVV10": [9.2, 9.8, 10.2], "optB88-vdW": [8.2, 8.9, 9.5], "RPBE": [6.6, 7.6, 8.4], "range": [2.6, 2.2, 1.8], "range_without_RPBE": [1.0, 0.9, 0.7]}}, "from_the_gas": {"about": "Of an ideal gas that is trapped at every collision, and then either leaves or takes this step, on 15 sites a nm². It assumes a free way to where the path begins, which may be a ready hole in the layer, so the real chance may be orders of magnitude lower.", "collisions_per_site_and_s_at_10_Pa": [5100.0, 4600.0, 4300.0], "log10_chance_per_collision_if_the_way_in_is_free": {"rev-vdW-DF2": [0.0, 0.0, 0.0], "r²SCAN+rVV10": [0.0, 0.0, 0.0], "optB88-vdW": [0.0, 0.0, 0.0], "RPBE": [-10.5, -9.8, -9.2], "range": [10.5, 9.8, 9.2], "range_without_RPBE": [0.0, 0.0, 0.0]}}}, "in_rev-vdW-DF2": {"apart": {"Ru(C2H5)Cp(CO)2*": "Ru to 3 Ru; C to 2 Ru; O to 1 Ru (×2); C to 1 Ru"}, "along_the_path": {"before": {"eV_against_the_top_on_the_structures_mesh": -0.42, "parting_Ru1–C2_Å": 2.22, "bonded": "Ru to 3 Ru; C to 3 Ru; O to 1 Ru (×2); C to 1 Ru"}, "top": {"eV_against_the_top_on_the_structures_mesh": 0.0, "parting_Ru1–C2_Å": 2.6, "bonded": "Ru to 3 Ru; C to 1 Ru (×2); C to 3 Ru; O to 1 Ru"}, "after": {"eV_against_the_top_on_the_structures_mesh": -1.2, "parting_Ru1–C2_Å": 4.13, "bonded": "Ru to 3 Ru; C to 2 Ru; H to 1 Ru; C to 3 Ru; O to 1 Ru; C to 1 Ru"}}, "at_the_top": {"bonds_to_the_slab_Å": {"Ru1–Ru(s)": [2.66, 2.8, 2.93], "C2–Ru(s)": [2.27], "C19–Ru(s)": [2.06, 2.09, 2.18], "O20–Ru(s)": [2.18], "C21–Ru(s)": [1.93]}, "own_bonds_Å": {"C2–H3": 1.16, "C2–C5": 1.52, "Ru1–C9": 2.22, "Ru1–C11": 2.21, "C9–C11": 1.43, "Ru1–C13": 2.24, "C11–C13": 1.43, "Ru1–C15": 2.25, "C13–C15": 1.43, "Ru1–C17": 2.24, "C9–C17": 1.43, "C15–C17": 1.43, "Ru1–C19": 2.15, "C19–O20": 1.28, "Ru1–C21": 2.08, "C21–O22": 1.23}, "bader_charge_e": -1.03, "bader_charges_e": {"Ru1": 0.63, "C2": -0.25, "C5": 0.03, "C9": -0.1, "C11": -0.09, "C13": -0.09, "C15": -0.09, "C17": -0.08, "C19": 0.28, "O20": -1.07, "C21": 0.57, "O22": -1.14}, "work_function_eV": {"the_layer_alone": 4.33, "with_it": 3.79}, "wavenumbers_cm-1": "333i 45 48 70 84 115 137 146 156 164 183 213 241 245 291 310 320 330 345 351 364 414 450 484 501 561 564 570 794 803 804 812 820 838 887 907 932 986 992 1001 1039 1042 1065 1102 1140 1241 1288 1323 1337 1342 1358 1373 1399 1404 1413 1538 2227 2745 2914 2988 3004 3108 3126 3136 3146 3154", "to_the_nearest_spectators_Å": ["O22–H(l) 2.51", "O22–H(l) 2.53"], "structure_Å": "Ru1 0.00 0.00 2.31; C2 -0.57 -2.54 2.33; H3 -0.34 -3.51 1.75; H4 0.19 -2.57 3.12; C5 -1.99 -2.63 2.88; H6 -2.76 -2.43 2.10; H7 -2.18 -1.89 3.67; H8 -2.21 -3.64 3.26; C9 0.40 1.91 3.37; H10 0.37 2.88 2.87; C11 1.54 1.06 3.49; H12 2.52 1.25 3.06; C13 1.16 -0.11 4.22; H14 1.81 -0.95 4.45; C15 -0.22 0.02 4.55; H16 -0.82 -0.71 5.11; C17 -0.69 1.26 4.03; H18 -1.71 1.63 4.09; C19 1.56 -1.14 1.38; O20 2.50 -1.70 2.03; C21 -1.99 0.23 1.73; O22 -3.09 0.31 2.27; Ru(s) 1.50 0.37 -0.02; Ru(s) 0.08 -2.05 0.22; Ru(s) -1.22 0.32 -0.03; Ru(s) 2.88 -2.07 -0.09; H(l) -5.15 1.72 2.54; H(l) -5.17 -1.10 2.55"}}, "run_times": ["a search for a fragment's layers with the learned potential PET-MAD (180 atoms): 3,117 s on 16 vCPUs (AMD EPYC).", "anneals by molecular dynamics, and relaxations with a learned potential, and not DFT (120 atoms): 111 s on one shared H100.", "relaxations with a learned potential, and not DFT (120 atoms): 2 s on one shared H100.", "rev-vdW-DF2 relaxation of a slab in our DFT code, 4 runs (120 atoms): 376 to 642 s each on 16 vCPUs (AMD EPYC).", "rev-vdW-DF2 single point on a slab in our DFT code, with a search for lower electronic states, 3 runs (120 to 142 atoms): 58 to 1,713 s each on 16 vCPUs (AMD EPYC).", "a search for a fragment's poses with the learned potential PET-MAD (122 atoms): 853 s on 16 vCPUs (AMD EPYC).", "a search for a step's saddles with the learned potential PET-MAD, 2 runs (122 to 142 atoms): 1,216 to 4,123 s each on 16 vCPUs (AMD EPYC, Intel Xeon).", "a search for a fragment's poses among spectators with the learned potential PET-MAD (142 atoms): 1,769 s on 16 vCPUs (AMD EPYC).", "rev-vdW-DF2 search for a saddle and its ends in our DFT code, with the learned potential PET-MAD choosing the steps (142 atoms): 3,554 s on 16 vCPUs (Intel Xeon).", "r²SCAN+rVV10 single point on a slab in our DFT code, with a search for lower electronic states, 2 runs (120 to 142 atoms): 296 to 604 s each on 16 vCPUs (AMD EPYC).", "optB88-vdW single point on a slab in our DFT code, with a search for lower electronic states, 2 runs (120 to 142 atoms): 95 to 157 s each on 16 vCPUs (AMD EPYC).", "RPBE single point on a slab in our DFT code, with a search for lower electronic states, 2 runs (120 to 142 atoms): 100 to 162 s each on 16 vCPUs (AMD EPYC, Intel Xeon).", "rev-vdW-DF2 force constants of an adsorbate by finite differences in our DFT code, 4 runs (142 atoms): 1,263 to 5,384 s each on 16 vCPUs (AMD EPYC, Intel Xeon)."]}